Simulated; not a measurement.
{"film": "amorphous In–Ga–Zn oxide (In:Ga:Zn = 10:1:1)", "defect": "one added H", "method": "Plane-wave PAW DFT in VASP 6.6.1, with the potentials In_d, Ga_d_GW, Zn, O and H, at 450 eV, in a periodic amorphous cell of about 72 metal atoms, made self-consistent at the one k-point (¼, ¼, ¼). Each run begins with a rough one in PBEsol, which in a charged cell gives a BRMIX warning, as it starts from neutral atoms. Every run is a single point at a structure that r²SCAN relaxed in our DFT code, in a cell that a learned potential had quenched. A defect's structure is a minimum from a search about one site. It needn't be the lowest there, nor its charge the stable one. The cell has one defect for about 100 O, and a uniform background cancels any charge. Its O are matched to the perfect film's by the least movement, which also names any vacant site, and a distance from the defect is from the nearest of that site and its H. r²SCAN and LAK are meta-GGAs, and HSE06 is a screened hybrid. A quadrupole coupling, as NMR sees it, is C_Q = eQV_zz/h, where V_zz is the largest principal value in size of the electric field gradient at the nucleus, with the atoms at rest and no spin. η is that tensor's asymmetry, from 0 to 1, and near 1 the sign of C_Q means little. Q is 2.85783 for ²H, −25.58 for ¹⁷O, 772 for ¹¹⁵In, 107 for ⁷¹Ga and 122 for ⁶⁷Zn, in mb (Pyykkö, Mol. Phys. 116, 1328, 2018), the last good to 8%. The cores are frozen, so their polarisation is left out. The atoms described are any H, any hydroxyl's O, the nearest metal to any H on metal and, where electrons are trapped, the nearby metal or pair of metals whose spheres gain most s electrons in r²SCAN. Beside an H, those must also match the metals that hold the electrons in our DFT code. If that leaves no O or no metal, the most changed one is added, which is that within 4 Å whose 1s level the defect moves most, up or down. In, Ga and Zn count as bonded to O within 2.65, 2.35 and 2.5 Å, and to H within 2.45, 2.2 and 2.25, and H to O within 1.3.", "film's_making": "The film is modelled by 7 cubic, periodic and stoichiometric cells of 177 atoms, with no surface and no hydrogen of their own. A learned potential cooled each from a melt, at 30 K/ps from 1,900 to 700 K, at no pressure. Most compositions were cooled more slowly, but those like this one then tend to crystallise. 1 more of this film's cells was dropped for beginning to crystallise. r²SCAN relaxed the cells to zero pressure, though a cube keeps a shear stress of about 1 GPa, and aged them: it put a vacancy (neutral, and +2) or a proton at each O, or a hydride beside each metal atom, relaxed, undid that and relaxed again, and kept any form that was over 0.04 eV lower with no O–O or metal–metal bond. A wider search can still find lower ones. A sputtered or ALD film isn't made so, and its structure may differ.", "known_errors": "Against PySCF's r²SCAN with all electrons in 11 small molecules, the gradients at In, Ga and Zn were on average 10 to 12% too small with the usual potentials, and 2 to 4% with semicore ones, which free the next s and p shells. With either they were about 4% too small at O, and 3% too large at H. In four cells of amorphous InGaZnO₄, semicore potentials raised In's by 10%, Ga's by 9% and Zn's by 4%. No value here is corrected for that. In five defects' cells with the usual potentials, a cutoff of 600 eV or four k-points moved an element's in r²SCAN by under 1% on average. No larger cell was tried, and no second code has repeated a film.", "lab_check": "Against seven measured couplings of Zn, Ga and O in crystalline oxides and hydroxides, r²SCAN's median miss was 20%, which misses our bar of 15%, LAK's 20% and HSE06's 18%. r²SCAN's were 20 to 26% too small at three Ga, 43% at the one Zn, and up to 17% too large at three O. With semicore potentials, which we tried afterwards, its median miss was 18%. We found none at In or H, or in a film.", "series": "Quadrupole couplings: added H atoms in amorphous In–Ga–Zn oxide (In:Ga:Zn = 10:1:1)", "cell": {"name": "cell 7, site 153", "atoms_with_no_defect": "In60 Ga6 Zn6 O105", "side_Å": 13.43, "film's_density_g/cm³": 6.57}, "charge": "−1", "hydrogen_is": "a hydroxyl", "atoms_within_4_Å_of_the_defect_or_described_below,_by_their_numbers_in_this_cell,_xyz_in_Å": "H 177: 0.00 0.00 0.00; O 106: 0.17 -0.97 0.11; O 86: -0.73 1.50 -0.38; Ga 64: 0.97 -1.36 1.83; In 26: -1.91 -1.80 0.67; O 81: -1.80 -1.43 -1.50; O 153: 2.08 0.05 1.94; O 100: -0.56 -0.21 2.79; In 22: 0.11 -1.68 -2.31; In 11: -1.90 0.79 -1.99; O 172: -2.81 0.08 0.80; In 36: -1.87 1.74 1.44; O 148: 1.89 -0.62 -2.41; In 47: 0.57 3.11 -0.24; Zn 69: 0.98 1.34 2.93; O 175: 2.00 -2.69 0.90; In 4: 2.90 -1.75 -0.85; O 115: -0.14 2.77 2.14; O 99: -0.62 0.08 -3.55; O 159: 1.32 2.62 -2.34; O 139: 2.52 2.92 0.18; In 59: 3.52 1.27 1.06; O 145: 3.87 0.08 -0.59; O 78: 1.49 -3.23 -1.76; In 12: -0.85 -3.85 2.41", "about_this_form": ["A wider search in r²SCAN has since found a lower form at this site and charge.", "Its H is bonded as at charge +1, and metals nearby trap the two further electrons. Except in Ga-rich films with no In, such forms nearly always lie over their site's form at +1 in HSE06, even with the Fermi level at the conduction edge."], "nuclei": [{"nucleus": "²H of atom 177", "is": "a hydroxyl's H", "neighbours_(and_how_many_O_each_metal_has)": "nearest O at 0.992 and 1.71 Å; its O has Ga at 1.94 Å (5 O), In at 2.31 Å (4 O), In at 2.52 Å (6 O)", "C_Q_MHz": {"r²SCAN": 0.211, "LAK": 0.209, "HSE06": 0.212}, "η": {"r²SCAN": 0.06, "LAK": 0.06, "HSE06": 0.06}}, {"nucleus": "¹⁷O of atom 106", "is": "a hydroxyl's O", "neighbours_(and_how_many_O_each_metal_has)": "Ga at 1.94 Å (5 O), In at 2.31 Å (4 O), In at 2.52 Å (6 O); H at 0.992 Å", "from_the_defect_Å": 0.99, "in_the_perfect_film": "Ga at 1.99 Å (5 O), In at 2.05 Å (6 O), In at 2.08 Å (6 O)", "moved_from_there_Å": 2.22, "in_the_perfect_film_in_r²SCAN": {"C_Q_MHz": 2.92, "η": 0.76}, "C_Q_MHz": {"r²SCAN": -4.86, "LAK": -5.13, "HSE06": -4.88}, "η": {"r²SCAN": 0.67, "LAK": 0.63, "HSE06": 0.68}}, {"nucleus": "¹¹⁵In of atom 26", "is": "a metal with a share of the trapped electrons", "neighbours": "O at 2.09, 2.20, 2.31 and 2.32 Å; nearest metal In at 2.89 Å", "from_the_defect_Å": 2.71, "in_the_perfect_film": "O at 2.05, 2.05, 2.23, 2.28, 2.38 and 2.40 Å; nearest metal Ga at 3.10 Å", "moved_from_there_Å": 0.6, "s_electrons_gained_in_r²SCAN": 0.15, "in_the_perfect_film_in_r²SCAN": {"C_Q_MHz": -375, "η": 0.59}, "C_Q_MHz": {"r²SCAN": -382, "LAK": -397, "HSE06": -406}, "η": {"r²SCAN": 0.19, "LAK": 0.18, "HSE06": 0.19}}, {"nucleus": "¹¹⁵In of atom 12", "is": "a metal with a share of the trapped electrons", "neighbours": "O at 2.16, 2.17, 2.25, 2.30 and 2.39 Å; nearest metal In at 2.89 Å", "from_the_defect_Å": 4.62, "in_the_perfect_film": "O at 2.08, 2.10, 2.12, 2.20, 2.27 and 2.46 Å; nearest metal Ga at 3.07 Å", "moved_from_there_Å": 0.49, "s_electrons_gained_in_r²SCAN": 0.07, "in_the_perfect_film_in_r²SCAN": {"C_Q_MHz": -234, "η": 0.49}, "C_Q_MHz": {"r²SCAN": 153, "LAK": 161, "HSE06": 164}, "η": {"r²SCAN": 0.62, "LAK": 0.72, "HSE06": 0.66}}], "other_atoms_within_4_Å": {"columns": "the atom (and its neighbours), its distance from the defect in Å, C_Q in MHz in the perfect film in r²SCAN, the same here in r²SCAN, LAK and HSE06, and η here in r²SCAN", "rows": ["O 86 (In3) 1.71 4.64 -3.95 -3.72 -4.18 0.59", "Ga 64 (5 O) 2.48 16.0 -13.8 -14.0 -14.2 0.92", "O 81 (In3Ga) 2.75 -2.74 -2.43 2.28 -2.58 0.96", "O 153 (InGaZn) 2.85 -4.38 -4.09 -3.83 -4.36 0.96", "O 100 (InGaZn, was In2Ga) 2.85 -4.15 -4.62 -4.42 -4.87 0.51", "In 22 (6 O, was 5 O) 2.86 162 -205 -205 -216 0.52", "In 11 (5 O) 2.86 206 186 183 195 0.73", "O 172 (In3) 2.92 3.57 3.80 3.38 4.09 0.17", "In 36 (5 O) 2.93 271 324 321 338 0.69", "O 148 (In3) 3.13 4.54 4.69 4.21 5.09 0.19", "In 47 (6 O) 3.17 -339 -329 -325 -346 0.81", "Zn 69 (5 O, was 4 O) 3.37 -18.5 -14.8 -15.1 -15.4 0.28", "O 175 (In2Ga) 3.47 4.08 3.77 3.48 3.99 0.46", "In 4 (6 O) 3.49 228 236 233 248 0.48", "O 115 (In3Zn) 3.50 2.10 1.97 1.86 2.02 0.58", "O 99 (In4) 3.61 -2.76 -2.55 -2.37 -2.71 0.66", "O 159 (In4) 3.75 2.32 2.04 1.93 2.13 0.48", "O 139 (In3) 3.86 -2.08 2.88 2.62 3.09 0.95", "In 59 (6 O) 3.89 -101 -152 -152 -161 0.78", "O 145 (In3) 3.91 4.06 4.65 4.22 4.95 0.48", "O 78 (In4) 3.97 2.20 2.33 2.21 2.44 0.97"]}, "run_times": ["r²SCAN ground state, with core levels and field gradients, in VASP, 2 runs (177 to 178 atoms): 959 to 1,111 s each on 16 vCPUs (AMD EPYC).", "LAK ground state, with core levels and field gradients, in VASP (178 atoms): 998 s on 16 vCPUs (AMD EPYC).", "HSE06 ground state, with core levels and field gradients, in VASP (178 atoms): 2,409 s on 16 vCPUs (AMD EPYC)."]}